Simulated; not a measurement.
{"formula": "MoO2F", "space_group": "Cm", "property": "magnetic ground state among collinear orders", "method": {"name": "r²SCAN+U (U = 2.7 eV on Mo)", "program": "dft", "known_error": "On oxides and halides with a U in our tests, it told rightly whether a magnet has a net moment or is an antiferromagnet in 158 of 184, missed measured ordered moments by 0.3 μB on average, and gave an order to 10 of 11 that really have none. Its competing phases and elements may have used any of our builds. Put on one zero, their energies agreed within 0.13 meV per atom in nine of ten, but about one magnetic run in fifty ended in another state."}, "notes": ["The moments are spins alone, and a site's is that within a sphere whose radius is about 0.4 of its atom's shortest bond. That holds only a third to three quarters of a 4d or 5d ion's spin.", "A label such as Mo2 counts that element's sites, in the structure's order.", "With a U, an order of the d orbitals can distort a crystal far more than it really does."], "caution": "Some of these results are doubtful; see the notes after them.", "structure": {"cell": {"a": 7.854, "b": 7.507, "c": 5.557, "beta": 134.85}, "sites": [["Mo", "2a", 0, 0, 0], ["Mo", "2a", 0.4994, 0, 0.9425], ["O", "2a", 0.2462, 0, 0.4909], ["O", "2a", 0.7399, 0, 0.9691], ["O", "4b", 0.4997, 0.25, 0.9775], ["F", "2a", 0.2679, 0, 0.0083], ["F", "2a", 0.7511, 0, 0.4737]], "relaxed_in": "r²SCAN+U (U = 2.7 eV on Mo)", "starting_structure": "a calculated one from the Alexandria database"}, "values": {"magnetic_order": "antiferromagnetic", "kind_of_order_is_decided_in_this_method": true, "net_moment_μB_per_formula_unit": 0.0, "site_moments_μB": {"Mo2": [0.23, -0.23], "Mo1": [0.78, -0.78], "O3": [0.11, -0.11], "O1": [0.05, -0.05], "O2": [0.08, -0.08]}, "list_of_orders_from_another_structure_or_filling": [{"order": "the ground state's order (spins opposed in half of the Mo–Mo pairs at 3.70 Å, none at 3.77 Å, half at 4.17 Å and all at 5.55 Å)", "energy_meV_per_magnetic_atom": -0.5}, {"order": "parallel spins (0.6 μB on Mo)", "energy_meV_per_magnetic_atom": 0}, {"order": "spins opposed in none of the Mo–Mo pairs at 3.70 Å, half at 3.77 Å, all at 4.17 Å and all at 5.55 Å", "energy_meV_per_magnetic_atom": 7.7}, {"order": "spins opposed in half of the Mo–Mo pairs at 3.70 Å, none at 3.77 Å, half at 4.17 Å and none at 5.55 Å", "energy_meV_per_magnetic_atom": 28}]}, "ground_state": {"method": "r²SCAN+U", "program": "dft", "energy_above_hull_meV_per_atom": 3}, "notes_on_the_results": {"notes": ["By their coarse meshes of k-points, the list's energies can be several meV off.", "The runs in the list of orders had another structure, spin state or filling of the orbitals than the ground state, so their energies don't measure the coupling of its spins.", "The crystal's relaxation began in space group Ima2 with 8 atoms in the primitive cell, and didn't keep that symmetry.", "Spins are opposed in half of the Mo1–Mo1 pairs at 5.44 Å and in all at 5.56 Å. The spins form alternating (001) layers, 3.9 Å apart. The pairs that O or F bridges at over 140° are Mo–O–Mo at 3.72 Å (173 to 180°) and 3.77 Å (178°), 1/4 opposed; and Mo–F–Mo at 4.15 Å (172°) and 4.17 Å (180°), half opposed.", "This is the lowest state found from 11 collinear starts. The list's distances and energies, per magnetic atom, are from rougher runs with fewer k-points, on the structure to which parallel spins first relaxed. With the two compared states relaxed and with the full k-points, this state lies 12.6 meV per magnetic atom below parallel spins. The list leaves out further states, from +36 up. The atoms that count as magnetic here are half of the Mo.", "This order ends lower than in the list, after a relaxation that shifts atoms by up to 0.11 Å.", "Parallel spins gain 89 meV per magnetic atom by a distortion that changes the crystal's symmetry, to which an opposed order led, and the comparison allows for that.", "The electrons with a U may settle in several states, and this is the lowest that a search found in this cell. The orbitals with a U have less symmetry than the starting structure, and the atoms were free to follow.", "The crystal comes out as a metal with its U, which suits insulators: a U favours moments, and an order of charges or orbitals that would open a gap can be missed."]}}